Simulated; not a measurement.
{"formula": "Hf3CN2", "space_group": "P-3m1", "property": "Bader charges", "method": {"name": "r²SCAN, with Bader's analysis of the density", "program": "our DFT code", "known_error": "In our tests on over 100 crystals, our DFT code's and VASP's mean charges of an element differed by 0.01 e in the median, and by about 0.3 e at most, in perchlorates, where our DFT code's match a calculation with all the electrons."}, "notes": ["Sites are numbered by element in the order of the structure's list, and are given only where an element's atoms differ by 0.05 e or more.", "A Bader charge is not an oxidation state: in a salt it's usually smaller, and in an alloy it also counts how the atoms share the space.", "Our own script averages the atoms' charges, and gives any maximum of the density on a bond between two like atoms of a non-metal or metalloid to those atoms.", "Electrons between the atoms, as in an electride, count as an atom's unless the density has a maximum there.", "The values leave out spin–orbit coupling."], "values": {"mean_charges_e": {"Hf": 2.06, "C": -2.23, "N": -1.98}, "charges_of_unlike_sites_e": {"Hf1": 2.13, "Hf2": 2.03}, "mean_basin_volumes_Å3": {"Hf": 11.1, "C": 13.4, "N": 12.4}}, "structure": {"cell": {"a": 3.231, "c": 7.907}, "sites": [["Hf", "1a", 0, 0, 0], ["Hf", "2d", "1/3", "2/3", 0.3366], ["C", "1b", 0, 0, 0.5], ["N", "2d", "1/3", "2/3", 0.8393]], "relaxed_in": "r²SCAN", "starting_structure": "a calculated one from the Open Quantum Materials Database"}, "ground_state": {"method": "r²SCAN", "program": "our DFT code", "energy_above_hull_meV_per_atom": 18, "magnetic_order": "none"}, "notes_on_the_results": {"notes": ["The remaining notes are on the crystal's structure and ground state.", "Another structure of this formula, one from Alexandria in space group Immm, lies 16 meV per atom below the crystal."]}, "run_times": {"this_property": ["Our DFT code, r²SCAN single point with Bader charges (6 atoms, 1,125 k-points): 16 s on 4 vCPUs (AMD EPYC)."]}}